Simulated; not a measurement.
{"formula": "BiFeOTe2", "space_group": "P1", "property": "surface energy and work function", "of": {"face": "(0 1 0)", "terminations": ["O, with 2 Bi at 1.04 Å beneath it as cut", "Te, with Te at 1.01 Å and 2 Fe at 1.67 Å beneath it as cut"]}, "method": {"name": "r²SCAN on a slab", "program": "dft", "known_error": "In our r²SCAN tests on four faces of Fe and Ni, work functions were 0.25 to 1.0 eV too low, and Fe's mean surface energy matched measurement; other magnets' are untested."}, "notes": ["The slab was started in the crystal's magnetic order, and no other was tried at the face.", "The surface stress is rough: in our test on one face of a metal, it went from 0.8 to 1.9 N/m with the mesh and the thickness.", "The moments are sizes, for each element's outermost atoms, however deep those lie. Each is within a sphere whose radius is about 0.4 of its atom's shortest bond, so a change in that bond at the face changes the value by that alone.", "The cut breaks 5.1 Bi–Te (3.01 to 3.18 Å), 2.5 Fe–O (1.95 Å) and 2.5 Te–Te (3.16 Å) bonds per nm², besides 5.1 Bi–Te (3.46 to 3.65 Å) contacts, for the two new faces together.", "The slab's two sides differ, so its energy and stress are their means, and any pair of numbers is in the order of the terminations.", "The slab is bare and stoichiometric. A learned potential (PET-OMat) chose its cut and starting positions, from which r²SCAN relaxed it, with its middle held. A reconstruction may have been missed, and no other thickness was tried.", "The values leave out spin–orbit coupling.", "The remaining notes are on the crystal's structure and ground state.", "r²SCAN can give a metal moments that are too large, or that the real one lacks, and can choose the wrong order."], "caution": "Some of these results are doubtful; see the notes after them.", "structure": {"cell": {"a": 4.001, "b": 6.114, "c": 9.897, "alpha": 90.23, "beta": 90.04, "gamma": 106.41}, "sites": [["Bi", "1a", 0, 0, 0], ["Bi", "1a", 0.3997, 0.0055, 0.3227], ["Fe", "1a", 0.2135, 0.5037, 0.1602], ["Fe", "1a", 0.7047, 0.5032, 0.663], ["O", "1a", 0.0559, 0.1792, 0.1994], ["O", "1a", 0.3499, 0.8292, 0.122], ["Te", "1a", 0.1016, 0.2195, 0.608], ["Te", "1a", 0.3033, 0.7884, 0.7162], ["Te", "1a", 0.6359, 0.3912, 0.9458], ["Te", "1a", 0.7625, 0.6172, 0.3767]], "relaxed_in": "r²SCAN", "starting_structure": "a calculated one, made by putting other elements into a structure from the Materials Project or the Crystallography Open Database and relaxing it with the learned potential PET-OMat", "slab": {"atoms": 40, "thickness_A": 11.7, "surface_cell": {"a": 8.0, "b": 9.9, "gamma": 90.0}}}, "values": {"mean_surface_energy_J_per_m2": 0.37, "work_function_eV": [3.96, 4.88], "mean_tensile_surface_stress_averaged_over_directions_N_per_m": 0.5, "outer_atoms_move_out_from_slab_middle_A": [{"O": -0.32}, {"Te": 0.14}], "moment_within_spheres_of_topmost_atoms_μB": [{"Fe": 3.16}, {"Fe": 3.03}], "their_moment_within_spheres_in_the_crystal_μB": [{"Fe": 3.1}, {"Fe": 3.1}]}, "ground_state": {"method": "r²SCAN", "program": "dft", "energy_above_hull_meV_per_atom": 271, "magnetic_order": "antiferromagnetic"}, "notes_on_the_results": {"notes": ["Relaxing moves Fe atoms by up to 1.4 Å, so the values are of a face that has rearranged, and may no longer end as it was cut.", "The atoms of so soft a crystal can stay where the learned potential left them, with forces under the limit, so the outer atoms' moves are unsure.", "Another cut of this face gives 0.4 J/m², as the mean of its two sides.", "The remaining notes are on the crystal's structure and ground state.", "The crystal's relaxation began in space group C2/m with 10 atoms in the primitive cell, and didn't keep that symmetry."]}, "run_times": {"this_property": ["The learned potential PET-OMat, first guess at the structure, which DFT may not use (20 atoms): 17 s on 4 vCPUs (Intel Xeon).", "The learned potential PET-OMat, screening and relaxations of candidate slabs, 4 runs: from 75 s (at most 96 atoms, 1 face) to 4.4 min (at most 96 atoms, 13 faces) on 16 vCPUs (AMD EPYC), summing to 9.6 min.", "r²SCAN relaxation in a fixed cell, 6 runs (spin-polarised, cell with vacuum): from 3.6 min (40 atoms, 30 k-points, 9 steps) to 15 min (60 atoms, 20 k-points, 15 steps) on 16 vCPUs (AMD EPYC), summing to 55 min.", "r²SCAN single point, 9 runs (spin-polarised): from 3.1 min (40 atoms, 63 k-points, cell with vacuum) to 8.1 min (40 atoms, 42 k-points, cell with vacuum) on 16 vCPUs (AMD EPYC), summing to 49 min.", "Together these used 30 vCPU-hours.", "These runs were for 6 cuts of its faces together."]}}